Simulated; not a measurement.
{"formula": "Sr2InNbO6", "space_group": "P2_1/c", "property": "Seebeck coefficient against doping and temperature", "of": {"carriers": "electrons"}, "method": {"name": "Boltzmann equation at a constant relaxation time, on HSE06's bands with spin–orbit coupling, as our own script fitted them to its levels and r²SCAN's", "program": "The DFT code and BoltzTraP2 26.3.1", "known_error": "In our only tests with gaps over 1 eV in r²SCAN, on three oxides and TiCoSb, whose gaps reach 2.2 eV, it fell short of all 14 measured coefficients, typically by a third. Our checks add no k-points between the lines that a note describes, so a value can occasionally be off by several times what they show, above all where many bands cross near an edge, as in a supercell."}, "notes": ["Each mass is that of one parabolic band with as many electrons and the same conductivity or Seebeck coefficient.", "The values without an axis are for grains of all orientations side by side. In so low a symmetry the axes are the conductivity's principal ones, which are found anew at each doping and temperature.", "While one sign of carrier conducts, the coefficient depends on how the relaxation time changes with energy, and not on its length. The second set of values has scattering in proportion to the density of states, which in doped crystals missed measurements by more, nearly always falling short, and sometimes had the wrong sign.", "Doping only moves the Fermi level in the static crystal's bands, which is crude at 10²¹ per cm³. Phonon drag and polarons are left out, and whether the crystal can be so doped or so heated isn't calculated.", "The remaining notes are on the crystal's structure and ground state.", "In a wide-gap oxide of Ti, V, Nb, Ta, Mo or W, the gap in r²SCAN is typically 0 to 15% below the measured edge of absorption, by our tests."], "caution": "Some of these results are doubtful; see the notes after them.", "structure": {"cell": {"a": 5.734, "b": 5.769, "c": 9.947, "beta": 125.29}, "sites": [["Sr", "4e", 0.2435, 0.0303, 0.7496], ["In", "2a", 0, 0, 0], ["Nb", "2d", 0.5, 0, 0.5], ["O", "4e", 0.1909, 0.206, 0.4646], ["O", "4e", 0.2579, 0.7257, 0.4623], ["O", "4e", 0.33, 0.0162, 0.2605]], "relaxed_in": "r²SCAN", "starting_structure": "a measured one from the Crystallography Open Database"}, "values": {"net_doping_per_cm3": [1e+18, 1e+19, 1e+20, 1e+21], "seebeck_coefficient_microvolt_per_K": {"300 K": [-542, -349, -190, -102], "600 K": [-737, -540, -348, -185], "900 K": [-820, -622, -424, -237]}, "seebeck_coefficient_with_scattering_by_density_of_states_microvolt_per_K": {"300 K": [-438, -243, -71, 37], "600 K": [-600, -402, -208, -40], "900 K": [-692, -493, -296, -109]}, "seebeck_coefficient_by_axis_microvolt_per_K": {"best conducting": {"300 K": [-542, -349, -188, -99], "600 K": [-736, -538, -346, -184], "900 K": [-818, -620, -423, -236]}, "second": {"300 K": [-539, -346, -186, -105], "600 K": [-735, -537, -345, -183], "900 K": [-816, -618, -421, -234]}, "third": {"300 K": [-548, -356, -198, -102], "600 K": [-744, -546, -354, -190], "900 K": [-828, -630, -433, -246]}}, "conductivity_over_relaxation_time_1e18_per_ohm_m_s": {"300 K": [0.021, 0.21, 1.8, 9.1], "600 K": [0.0081, 0.08, 0.77, 5.8], "900 K": [0.0046, 0.046, 0.45, 4.0]}, "conductivity_over_relaxation_time_by_axis_1e18_per_ohm_m_s": {"best conducting": {"300 K": [0.026, 0.25, 2.1, 11], "600 K": [0.0095, 0.095, 0.91, 6.8], "900 K": [0.0054, 0.054, 0.53, 4.6]}, "second": {"300 K": [0.025, 0.24, 2.0, 10], "600 K": [0.0091, 0.09, 0.86, 6.5], "900 K": [0.0051, 0.051, 0.5, 4.4]}, "third": {"300 K": [0.014, 0.14, 1.2, 6.4], "600 K": [0.0055, 0.055, 0.53, 4.1], "900 K": [0.0032, 0.032, 0.32, 2.9]}}, "fermi_level_above_the_conduction_band_bottom_eV": {"300 K": [-0.09, -0.03, 0.04, 0.13], "600 K": [-0.3, -0.18, -0.06, 0.07], "900 K": [-0.54, -0.37, -0.19, 0.0]}, "conductivity_mass_in_electron_masses": {"300 K": [1.3, 1.3, 1.6, 3.1], "600 K": [3.5, 3.5, 3.7, 4.9], "900 K": [6.2, 6.2, 6.3, 7.1]}, "seebeck_mass_in_electron_masses": {"300 K": [1.5, 1.5, 1.9, 3.7], "600 K": [3.3, 3.3, 3.4, 4.2], "900 K": [4.2, 4.2, 4.2, 4.4]}, "highest_power_factor_over_relaxation_time_1e10_W_per_m_K2_s": {"300 K": 9.5, "600 K": 20, "900 K": 22}, "doping_at_that_power_factor_per_cm3": {"300 K": 1e+21, "600 K": 1e+21, "900 K": 1e+21}, "seebeck_coefficient_at_that_power_factor_microvolt_per_K": {"300 K": -102, "600 K": -185, "900 K": -237}, "gap_of_these_bands_eV": 5.27}, "ground_state": {"method": "r²SCAN", "program": "dft", "energy_above_hull_meV_per_atom": 0, "magnetic_order": "none"}, "notes_on_the_results": {"notes": ["The bands are r²SCAN's, corrected by a fit to HSE06's own levels at 38 k-points. Near the edges the fit misses a point that is left out of it by about 4 meV, on average.", "The bands have a gap of 5.27 eV, against a gap of 4.22 eV in r²SCAN with spin–orbit coupling.", "Within 0.3 eV of their bottom, the conduction bands have minima at Γ (one valley), at the zone-boundary point k = (0.5, 0.5, −0.5) (one valley, 0.06 eV higher), at the zone-boundary point k = (0.5, 0.5, −0.5) (one valley, 0.08 eV higher), at the zone-boundary point k = (0.5, 0, −1) (one valley, 0.14 eV higher) and further off at other points. Here k is in the reciprocal axes of the conventional cell. Valleys with a barrier of under 15 meV between them count as one. Where two bands cross, the interpolation can make the crossing look like a valley.", "The sums count the calculated bands' states within 1.2 eV of the band edges, with BoltzTraP2's limit on the Fermi function's argument (fd._FD_XMAX) set to 60. For the second set, our script finds the mean squared velocity at each energy in bins of 0.005 meV, on up to eight randomly shifted k-meshes.", "BoltzTraP2 interpolated the bands from 691 k-points that symmetry leaves distinct, and misses further points near the edges by about 1 meV. The crystal's lattice planes lie up to 8.1 Å apart, so each k-point near a band edge was put on a line of 12 across the zone, at right angles to those planes. As a check, the sums were repeated with lines of half as many, and with a Fourier series that is smoother from one line to the next, each time with other random shifts. That changes the given tables of Seebeck coefficients and conductivities by 1% or less, with a coefficient's size taken as at least 86 μV/K and at most 500.", "The highest power factor is sought among the dopings of 10¹⁷ to 10²¹ per cm³ that give the coefficient the carriers' own sign, and leave the Fermi level within 0.5 eV of the gap. At 300, 600 and 900 K it is still rising at one of those limits.", "The remaining notes are on the crystal's structure and ground state.", "Learned potentials relaxed some other structures of this formula and put them higher, and DFT didn't calculate them, so one may still be lower."]}, "run_times": {"this_property": ["r²SCAN+SOC single point with band energies, 13 runs (20 atoms, 36 k-points): from 15 s (bands at 5 k-points) to 3.4 min (bands at 76 k-points) on 16 vCPUs, summing to 15 min.", "Gaussian-process model of a hybrid's correction to the bands, 3 runs: 2 to 3 s each on 4 vCPUs (AMD EPYC), summing to 8 s.", "HSE06+SOC single point with band energies, 3 runs (20 atoms, 18 k-points, light settings): from 93 s (bands at 9 k-points) to 1.8 min (bands at 12 k-points) on 32 vCPUs (AMD EPYC), summing to 4.9 min.", "BoltzTraP2, band interpolation and Boltzmann transport, 3 runs (20 atoms, 23 bands): from 48 s to 58 s (both of those: 691 irreducible k-points) on 4 vCPUs (Intel Xeon), summing to 2.6 min.", "BoltzTraP2, band interpolation and search for valleys (20 atoms, 23 bands, 241 irreducible k-points): 6 s on 4 vCPUs (Intel Xeon).", "Together these used 6.9 vCPU-hours."]}}